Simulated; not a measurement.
{"formula": "CaPd7", "space_group": "Fm-3m", "property": "electric field gradients and quadrupole couplings", "method": {"name": "r²SCAN", "program": "our DFT code", "known_error": "In our tests on 74 crystals, 83 quadrupole couplings of various elements lay typically 10% from the measured ones, and within 25% four times in five, though small ones can be far off."}, "notes": ["The gradients are for atoms at rest. Vzz is the tensor's principal value of largest size. A coupling is the size of eQVzz/h, for the isotope's tabulated quadrupole moment Q (Stone, IAEA, INDC(NDS)-0833, 2021). A site's number counts its element's sites in the structure's order."], "caution": "Some of these results are doubtful; see the notes after them.", "structure": {"cell": {"a": 7.964}, "sites": [["Ca", "4a", 0, 0, 0], ["Pd", "4b", 0.5, 0.5, 0.5], ["Pd", "24d", 0, 0.25, 0.25]], "relaxed_in": "r²SCAN", "starting_structure": "a calculated one from the Alexandria database"}, "values": {"sites": {"Ca": {"Vzz_1e21_V_per_m2": 0.0}, "Pd1": {"Vzz_1e21_V_per_m2": 0.0}, "Pd2": {"Vzz_1e21_V_per_m2": 6.11, "asymmetry": 0.1, "Vzz_axis": "along ⟨110⟩ (towards a neighbouring Ca)", "isotope": "105Pd", "quadrupole_coupling_size_MHz": 97.6, "highest_NQR_line_MHz": 29.2}}}, "ground_state": {"method": "r²SCAN", "program": "our DFT code", "energy_above_hull_meV_per_atom": 4, "magnetic_order": "none"}, "notes_on_the_results": {"notes": ["By Löwdin's projections, Pd2's d orbitals hold 9.35 electrons, and dxy + dx²−y² − (dxz + dyz)/2 − dz² is −0.08, with z along the axis of Vzz. These counts move charge from anions to cations, so they compare only between sites with like neighbours, and to about 0.03 electron. A positive imbalance makes Vzz more positive, but uneven p orbitals, which aren't counted, often outweigh it.", "The gradient at Pd2 is what is left of large parts that cancel. In our repeats of gradients over 0.3 × 10²¹ V/m² that passed our other checks, our DFT code's and VASP's sizes differed by over a quarter at 3 of 36 sites of Pd and 12 of 55 of Pt."]}, "run_times": {"this_property": ["Our DFT code, r²SCAN single point with electric field gradients, 2 runs (8 atoms): 13 s (12×12×12 k-mesh) and 20 s (15×15×15 k-mesh) on 4 vCPUs (AMD EPYC).", "Our DFT code, r²SCAN single point (8 atoms, 9×9×9 k-mesh): 11 s on 4 vCPUs (AMD EPYC).", "Together these used 2.9 vCPU-minutes."]}}